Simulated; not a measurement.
{"formula": "NiPt2Se4", "space_group": "Fd-3m", "property": "magnetic ground state among collinear orders", "method": {"name": "r²SCAN", "program": "dft", "known_error": "On metals of V to Ni other than oxides and halides in our tests, it told rightly whether a magnet has a net moment or is an antiferromagnet in 82 of 96, made strong magnets' net moments 14% too large on average, and gave moments to 13 of 22 that have no magnetic order. Its competing phases and elements may have used any of our builds. Put on one zero, their energies agreed within 0.13 meV per atom in nine of ten, but about one magnetic run in fifty ended in another state."}, "notes": ["The values leave out spin–orbit coupling."], "structure": {"origin_choice": 2, "cell": {"a": 10.324}, "sites": [["Ni", "8a", 0.125, 0.125, 0.125], ["Pt", "16d", 0.5, 0.5, 0.5], ["Se", "32e", 0.2553, 0.2553, 0.2553]], "relaxed_in": "r²SCAN", "starting_structure": "a calculated one from the Alexandria database"}, "values": {"magnetic_order": "none", "kind_of_order_is_decided_in_this_method": true, "net_moment_μB_per_formula_unit": 0.0}, "ground_state": {"method": "r²SCAN", "program": "dft", "energy_above_hull_meV_per_atom": 36}, "notes_on_the_results": {"notes": ["No lower state came from starting with parallel or opposed spins."]}}